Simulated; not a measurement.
{"formula": "BaCdV2O7", "space_group": "Pnma", "property": "band gap under pressure", "method": {"name": "r²SCAN, from cells of slightly less and more volume with the shape and atoms relaxed, at 0 K", "program": "dft", "known_error": "In our tests of r²SCAN on nine mostly stiff crystals without moments, the gap's dE/d ln V was on average 1.0 eV from the measured one and its dE/dP 7 meV per GPa, though a soft crystal's error per GPa can be many times that."}, "notes": ["The remaining notes are on the crystal's structure and ground state.", "In our tests on thirteen oxides of pentavalent V, the gap in r²SCAN was from 13% narrower than the measured one to 30% wider, and more often wider."], "caution": "Some of these results are doubtful; see the notes after them.", "structure": {"cell": {"a": 15.404, "b": 5.699, "c": 7.437}, "sites": [["Ba", "4c", 0.2133, 0.25, 0.1425], ["Cd", "4c", 0.4489, 0.25, 0.3823], ["V", "4c", 0.1413, 0.25, 0.6656], ["V", "4c", 0.44, 0.25, 0.8022], ["O", "4c", 0.0354, 0.25, 0.5607], ["O", "4c", 0.2231, 0.25, 0.5214], ["O", "4c", 0.3492, 0.25, 0.9178], ["O", "8d", 0.0578, 0.5108, 0.1615], ["O", "8d", 0.1509, 0.0111, 0.8005]], "relaxed_in": "r²SCAN", "starting_structure": "a calculated one from the Materials Project"}, "values": {"gap_slope_with_pressure_meV_per_GPa": -6.5, "gap_slope_with_log_volume_eV": 0.37, "least_direct_gap_slope_with_log_volume_eV": 0.51, "hydrostatic_bulk_modulus_GPa": 57.0}, "ground_state": {"method": "r²SCAN", "program": "dft", "energy_above_hull_meV_per_atom": 2, "band_gap_eV": 3.52, "magnetic_order": "none"}, "notes_on_the_results": {"notes": ["With 2% less and more volume (steps of 0.02 in ln V), and the shape and atoms relaxed, the pressure changes by +1.21 and −1.07 GPa, which is a bulk modulus of 57.0 GPa. Each 1% of volume changes a by 0.20%, b by 0.23% and c by 0.57%.", "The r²SCAN gap changes by −10 meV when squeezed and by +5 meV when stretched, so dE/d ln V is 0.37 eV and dE/dP is −6.5 meV per GPa. The two sides differ, so that slope is rough.", "The least direct gap changes by −11 meV when squeezed and by +9 meV when stretched, so its dE/d ln V is 0.51 eV and its dE/dP is −9.0 meV per GPa.", "Its elastic constants didn't settle whether the structure is mechanically stable, and these results are for it with its symmetry kept.", "A slope of under 1 eV in the volume is within the method's error, so even its sign is unsure."]}, "run_times": {"this_property": ["r²SCAN relaxation in a fixed cell, 8 runs (44 atoms, 60 k-points): from 23 s (4 steps) to 2.0 min (6 steps) on 16 vCPUs, summing to 7.8 min.", "r²SCAN single point with band energies, 3 runs (44 atoms, 18 k-points): from 10 s (bands at 25 k-points) to 31 s (bands at 28 k-points) on 16 vCPUs, summing to 67 s.", "Together these used 2.4 vCPU-hours."]}}